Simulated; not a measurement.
{"formula": "LaTaON2", "space_group": "P1", "property": "electric field gradients and quadrupole couplings", "method": {"name": "r²SCAN", "program": "dft", "known_error": "In our tests on 74 crystals, 83 quadrupole couplings of various elements lay typically 10% from the measured ones, and within 25% four times in five, though small ones can be far off."}, "notes": ["The gradients are for atoms at rest. Vzz is the tensor's principal value of largest size. A coupling is the size of eQVzz/h, for the isotope's tabulated quadrupole moment Q (Stone, IAEA, INDC(NDS)-0833, 2021). A site's number counts its element's sites in the structure's order.", "Spin–orbit coupling is left out, which can move the gradients at and beside Ta. In our tests it moved some heavy elements' by next to nothing, and Bi's in Bi₂Se₃ by over half.", "The remaining notes are on the crystal's structure and ground state.", "The gap in r²SCAN is typically 20 to 30% too narrow, by our tests."], "caution": "Some of these results are doubtful; see the notes after them.", "structure": {"cell": {"a": 5.764, "b": 9.883, "c": 9.885, "alpha": 108.97, "beta": 90.03, "gamma": 90.04}, "sites": [["La", "1a", 0, 0, 0], ["La", "1a", 0.0024, 0.5029, 0.5033], ["La", "1a", 0.4836, 0.7467, 0.745], ["La", "1a", 0.4877, 0.2481, 0.2481], ["La", "1a", 0.4984, 0.4823, 0.9823], ["La", "1a", 0.5035, 0.9808, 0.4809], ["La", "1a", 0.9838, 0.234, 0.7333], ["La", "1a", 0.9869, 0.7385, 0.2375], ["Ta", "1a", 0.0036, 0.3776, 0.1215], ["Ta", "1a", 0.0071, 0.1151, 0.3694], ["Ta", "1a", 0.0065, 0.8656, 0.6061], ["Ta", "1a", 0.474, 0.1131, 0.872], ["Ta", "1a", 0.5042, 0.3621, 0.6047], ["Ta", "1a", 0.5064, 0.611, 0.3667], ["Ta", "1a", 0.5059, 0.8756, 0.1174], ["Ta", "1a", 0.9737, 0.612, 0.872], ["O", "1a", 0.2195, 0.7739, 0.9666], ["O", "1a", 0.252, 0.5351, 0.7283], ["O", "1a", 0.4013, 0.7437, 0.2345], ["O", "1a", 0.4048, 0.2597, 0.7489], ["O", "1a", 0.7157, 0.0161, 0.7074], ["O", "1a", 0.7541, 0.2535, 0.9483], ["O", "1a", 0.9011, 0.2314, 0.2217], ["O", "1a", 0.9049, 0.747, 0.7366], ["N", "1a", 0.057, 0.9985, 0.4926], ["N", "1a", 0.0614, 0.4971, 0.9909], ["N", "1a", 0.2098, 0.2773, 0.4809], ["N", "1a", 0.2102, 0.4823, 0.2694], ["N", "1a", 0.2207, 0.9862, 0.7662], ["N", "1a", 0.2442, 0.0184, 0.2228], ["N", "1a", 0.2471, 0.7348, 0.5146], ["N", "1a", 0.2566, 0.2334, 0.0173], ["N", "1a", 0.5562, 0.4927, 0.4879], ["N", "1a", 0.5625, 0.9901, 0.9827], ["N", "1a", 0.7102, 0.4984, 0.205], ["N", "1a", 0.7115, 0.2157, 0.4969], ["N", "1a", 0.7217, 0.7154, 0.9996], ["N", "1a", 0.7447, 0.7587, 0.461], ["N", "1a", 0.7445, 0.965, 0.2507], ["N", "1a", 0.7568, 0.4678, 0.7479]], "relaxed_in": "r²SCAN", "starting_structure": "a calculated one from the Open Quantum Materials Database"}, "values": {"sites": {"La1": {"Vzz_1e21_V_per_m2": -9.1, "asymmetry": 0.62, "isotope": "139La", "quadrupole_coupling_size_MHz": 45.3, "highest_NQR_line_MHz": 9.32}, "La2": {"Vzz_1e21_V_per_m2": 8.05, "asymmetry": 0.98, "isotope": "139La", "quadrupole_coupling_size_MHz": 40.1, "highest_NQR_line_MHz": 7.7}, "La3": {"Vzz_1e21_V_per_m2": -10.5, "asymmetry": 0.52, "isotope": "139La", "quadrupole_coupling_size_MHz": 52.1, "highest_NQR_line_MHz": 10.8}, "La4": {"Vzz_1e21_V_per_m2": -9.13, "asymmetry": 0.3, "isotope": "139La", "quadrupole_coupling_size_MHz": 45.5, "highest_NQR_line_MHz": 9.66}, "La5": {"Vzz_1e21_V_per_m2": -10.6, "asymmetry": 0.42, "isotope": "139La", "quadrupole_coupling_size_MHz": 52.6, "highest_NQR_line_MHz": 11.1}, "La6": {"Vzz_1e21_V_per_m2": -6.91, "asymmetry": 0.93, "isotope": "139La", "quadrupole_coupling_size_MHz": 34.4, "highest_NQR_line_MHz": 6.69}, "La7": {"Vzz_1e21_V_per_m2": -8.51, "asymmetry": 0.3, "isotope": "139La", "quadrupole_coupling_size_MHz": 42.4, "highest_NQR_line_MHz": 9.0}, "La8": {"Vzz_1e21_V_per_m2": -12.4, "asymmetry": 0.43, "isotope": "139La", "quadrupole_coupling_size_MHz": 61.7, "highest_NQR_line_MHz": 13.0}, "Ta1": {"Vzz_1e21_V_per_m2": -14.9, "asymmetry": 0.36, "isotope": "181Ta", "quadrupole_coupling_size_MHz": 1145, "highest_NQR_line_MHz": 242}, "Ta2": {"Vzz_1e21_V_per_m2": 17.3, "asymmetry": 0.33, "isotope": "181Ta", "quadrupole_coupling_size_MHz": 1329, "highest_NQR_line_MHz": 282}, "Ta3": {"Vzz_1e21_V_per_m2": 10.7, "asymmetry": 0.83, "isotope": "181Ta", "quadrupole_coupling_size_MHz": 823, "highest_NQR_line_MHz": 163}, "Ta4": {"Vzz_1e21_V_per_m2": 10.7, "asymmetry": 0.49, "isotope": "181Ta", "quadrupole_coupling_size_MHz": 819, "highest_NQR_line_MHz": 171}, "Ta5": {"Vzz_1e21_V_per_m2": 12.7, "asymmetry": 0.82, "isotope": "181Ta", "quadrupole_coupling_size_MHz": 976, "highest_NQR_line_MHz": 194}, "Ta6": {"Vzz_1e21_V_per_m2": 16.2, "asymmetry": 0.24, "isotope": "181Ta", "quadrupole_coupling_size_MHz": 1238, "highest_NQR_line_MHz": 264}, "Ta7": {"Vzz_1e21_V_per_m2": -12.8, "asymmetry": 0.55, "isotope": "181Ta", "quadrupole_coupling_size_MHz": 980, "highest_NQR_line_MHz": 203}, "Ta8": {"Vzz_1e21_V_per_m2": 9.51, "asymmetry": 0.48, "isotope": "181Ta", "quadrupole_coupling_size_MHz": 729, "highest_NQR_line_MHz": 152}, "O1": {"Vzz_1e21_V_per_m2": 1.57, "asymmetry": 0.63, "isotope": "17O", "quadrupole_coupling_size_MHz": 0.973, "highest_NQR_line_MHz": 0.274}, "O2": {"Vzz_1e21_V_per_m2": 1.91, "asymmetry": 0.77, "isotope": "17O", "quadrupole_coupling_size_MHz": 1.18, "highest_NQR_line_MHz": 0.325}, "O3": {"Vzz_1e21_V_per_m2": -2.37, "asymmetry": 0.91, "isotope": "17O", "quadrupole_coupling_size_MHz": 1.46, "highest_NQR_line_MHz": 0.393}, "O4": {"Vzz_1e21_V_per_m2": 1.93, "asymmetry": 0.85, "isotope": "17O", "quadrupole_coupling_size_MHz": 1.2, "highest_NQR_line_MHz": 0.324}, "O5": {"Vzz_1e21_V_per_m2": 1.77, "asymmetry": 0.71, "isotope": "17O", "quadrupole_coupling_size_MHz": 1.1, "highest_NQR_line_MHz": 0.305}, "O6": {"Vzz_1e21_V_per_m2": -1.78, "asymmetry": 0.95, "isotope": "17O", "quadrupole_coupling_size_MHz": 1.1, "highest_NQR_line_MHz": 0.294}, "O7": {"Vzz_1e21_V_per_m2": 2.4, "asymmetry": 0.84, "isotope": "17O", "quadrupole_coupling_size_MHz": 1.49, "highest_NQR_line_MHz": 0.404}, "O8": {"Vzz_1e21_V_per_m2": -1.89, "asymmetry": 0.97, "isotope": "17O", "quadrupole_coupling_size_MHz": 1.17, "highest_NQR_line_MHz": 0.31}, "N1": {"Vzz_1e21_V_per_m2": -2.68, "asymmetry": 0.28, "Vzz_axis": "towards a neighbouring Ta", "isotope": "14N", "quadrupole_coupling_size_MHz": 1.32, "highest_NQR_line_MHz": 1.09}, "N2": {"Vzz_1e21_V_per_m2": -2.5, "asymmetry": 0.68, "Vzz_axis": "towards a neighbouring Ta", "isotope": "14N", "quadrupole_coupling_size_MHz": 1.24, "highest_NQR_line_MHz": 1.14}, "N3": {"Vzz_1e21_V_per_m2": -2.13, "asymmetry": 1.0, "isotope": "14N", "quadrupole_coupling_size_MHz": 1.05, "highest_NQR_line_MHz": 1.05}, "N4": {"Vzz_1e21_V_per_m2": -2.86, "asymmetry": 0.44, "Vzz_axis": "towards a neighbouring Ta", "isotope": "14N", "quadrupole_coupling_size_MHz": 1.41, "highest_NQR_line_MHz": 1.22}, "N5": {"Vzz_1e21_V_per_m2": -2.71, "asymmetry": 0.34, "Vzz_axis": "towards a neighbouring Ta", "isotope": "14N", "quadrupole_coupling_size_MHz": 1.34, "highest_NQR_line_MHz": 1.12}, "N6": {"Vzz_1e21_V_per_m2": -2.38, "asymmetry": 0.09, "Vzz_axis": "towards a neighbouring Ta", "isotope": "14N", "quadrupole_coupling_size_MHz": 1.17, "highest_NQR_line_MHz": 0.906}, "N7": {"Vzz_1e21_V_per_m2": -2.96, "asymmetry": 0.12, "Vzz_axis": "towards a neighbouring Ta", "isotope": "14N", "quadrupole_coupling_size_MHz": 1.46, "highest_NQR_line_MHz": 1.14}, "N8": {"Vzz_1e21_V_per_m2": -2.73, "asymmetry": 0.24, "Vzz_axis": "towards a neighbouring Ta", "isotope": "14N", "quadrupole_coupling_size_MHz": 1.35, "highest_NQR_line_MHz": 1.09}, "N9": {"Vzz_1e21_V_per_m2": -2.7, "asymmetry": 0.33, "Vzz_axis": "towards a neighbouring Ta", "isotope": "14N", "quadrupole_coupling_size_MHz": 1.33, "highest_NQR_line_MHz": 1.11}, "N10": {"Vzz_1e21_V_per_m2": -2.49, "asymmetry": 0.65, "Vzz_axis": "towards a neighbouring Ta", "isotope": "14N", "quadrupole_coupling_size_MHz": 1.23, "highest_NQR_line_MHz": 1.12}, "N11": {"Vzz_1e21_V_per_m2": 2.24, "asymmetry": 0.96, "Vzz_axis": "at 88° to its shortest bond (to Ta)", "isotope": "14N", "quadrupole_coupling_size_MHz": 1.11, "highest_NQR_line_MHz": 1.1}, "N12": {"Vzz_1e21_V_per_m2": -2.77, "asymmetry": 0.45, "Vzz_axis": "towards a neighbouring Ta", "isotope": "14N", "quadrupole_coupling_size_MHz": 1.37, "highest_NQR_line_MHz": 1.18}, "N13": {"Vzz_1e21_V_per_m2": -2.81, "asymmetry": 0.32, "Vzz_axis": "towards a neighbouring Ta", "isotope": "14N", "quadrupole_coupling_size_MHz": 1.39, "highest_NQR_line_MHz": 1.16}, "N14": {"Vzz_1e21_V_per_m2": -2.2, "asymmetry": 0.02, "Vzz_axis": "towards a neighbouring Ta", "isotope": "14N", "quadrupole_coupling_size_MHz": 1.09, "highest_NQR_line_MHz": 0.82}, "N15": {"Vzz_1e21_V_per_m2": -2.97, "asymmetry": 0.18, "Vzz_axis": "towards a neighbouring Ta", "isotope": "14N", "quadrupole_coupling_size_MHz": 1.47, "highest_NQR_line_MHz": 1.17}, "N16": {"Vzz_1e21_V_per_m2": -2.68, "asymmetry": 0.2, "Vzz_axis": "towards a neighbouring Ta", "isotope": "14N", "quadrupole_coupling_size_MHz": 1.32, "highest_NQR_line_MHz": 1.06}}}, "ground_state": {"method": "r²SCAN", "program": "dft", "energy_above_hull_meV_per_atom": 0, "magnetic_order": "none"}, "notes_on_the_results": {"notes": ["By Löwdin's projections, N15's p orbital along the axis of Vzz holds 1.46 electrons, and the two across it 1.36 each on average; N4's p orbital along the axis of Vzz holds 1.45 electrons, and the two across it 1.37 each on average; N7's p orbital along the axis of Vzz holds 1.46 electrons, and the two across it 1.37 each on average. These counts move charge from anions to cations, so they compare only between sites with like neighbours, and to about 0.03 electron. In our tests an imbalance of under 0.2 electron followed the gradient poorly.", "Where the asymmetry is near 1, Vzz's sign and axis say little.", "The remaining notes are on the crystal's structure and ground state.", "Learned potentials relaxed some other structures of this formula and put them higher, and DFT didn't calculate them, so one may still be lower."]}, "run_times": {"this_property": ["r²SCAN single point with electric field gradients (40 atoms, 80 k-points): 50 s on 16 vCPUs (Intel Xeon).", "r²SCAN single point (40 atoms, 80 k-points): 1.9 min on 16 vCPUs (Intel Xeon).", "Together these used 44 vCPU-minutes."]}}